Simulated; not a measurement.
{"formula": "ScFeIr", "space_group": "Imma", "property": "band gap", "method": {"name": "HSE06, without phonons or spin–orbit coupling", "program": "dft", "known_error": "In our tests HSE06 closed several narrow gaps, of up to 0.3 eV, and an optical one of 0.75 eV. A zero can also be false where the real crystal has a lower symmetry."}, "notes": ["The remaining notes are on the crystal's structure and ground state.", "r²SCAN puts the magnetic metals Cr, Fe and Co too low in energy beside many of their compounds, so one that has been made can seem unstable, most of all where that element is among its competing phases.", "r²SCAN can give a metal moments that are too large, or that the real one lacks, and can choose the wrong order."], "structure": {"cell": {"a": 4.904, "b": 5.428, "c": 7.056}, "sites": [["Sc", "4e", 0, 0.25, 0.6241], ["Fe", "4c", 0.25, 0.25, 0.25], ["Ir", "4a", 0, 0, 0]], "relaxed_in": "r²SCAN", "starting_structure": "a calculated one from the Alexandria database"}, "values": {"band_gap_eV": 0.0}, "ground_state": {"method": "r²SCAN", "program": "dft", "energy_above_hull_meV_per_atom": 76, "band_gap_eV": 0.0, "band_gap_with_spin_orbit_eV": 0.0, "magnetic_order": "ferromagnetic"}, "notes_on_the_results": {"notes": ["Neither spin has a gap at the Fermi level in HSE06."]}, "run_times": {"this_property": ["HSE06 single point with band energies (6 atoms, 192 k-points, bands at 12 k-points, spin-polarised): 47 s on 16 vCPUs (AMD EPYC).", "HSE06 single point (6 atoms, 192 k-points, spin-polarised): 28 s on 16 vCPUs (AMD EPYC).", "Together these used 20 vCPU-minutes."]}}